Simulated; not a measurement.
{"formula": "Pb2(HF2)(PF6)F2", "space_group": "P-1", "property": "dielectric response", "method": {"name": "r²SCAN perturbation theory for the field, and r²SCAN+rVV10 finite displacements for the vibrations, at 0 K", "program": "dft", "known_error": "In our tests of r²SCAN on salts of Pb or Bi, without spin–orbit coupling, the static permittivity was typically 17% from the measured one and up to 68% (12 crystals), and no electronic permittivity under 10 was compared with a measurement, but no tested crystal was molecular or hydrogen-bonded."}, "notes": ["Any group that turns in the real crystal, and would add to the static permittivity, is held here in one orientation.", "The indices and the reflectance, at normal incidence, hold well below the gap and above the vibrations, and the polarisability is by Clausius and Mossotti's relation. A single permittivity is a mean over directions, and the single index and the reflectance follow from the mean electronic permittivity. The principal indices are listed lowest first, and the birefringence is their spread.", "Tensors have x along a and y in the plane of a and b, and a Born tensor is that of the atom at its site's listed position, with a row for each direction of the field. An element's sites are numbered in the structure's order.", "The listed frequencies are harmonic, at Γ and transverse, with each degenerate set given once. Stability away from Γ wasn't calculated.", "The remaining notes are on the crystal's structure and ground state.", "Without spin–orbit coupling, the gap in r²SCAN+rVV10 of a halide of Tl or Pb is typically about 10% too narrow.", "With spin–orbit coupling a gap in r²SCAN+rVV10 is usually too narrow, so it needn't be nearer the real one than the gap without."], "caution": "Some of these results are doubtful; see the notes after them.", "structure": {"cell": {"a": 4.527, "b": 4.704, "c": 8.717, "alpha": 86.41, "beta": 76.56, "gamma": 81.91}, "sites": [["Pb", "2i", 0.3289, 0.5304, 0.3093], ["P", "1a", 0, 0, 0], ["H", "1f", 0.5, 0, 0.5], ["F", "2i", 0.073, 0.1007, 0.1599], ["F", "2i", 0.1565, 0.2634, 0.9011], ["F", "2i", 0.2126, 0.5209, 0.5842], ["F", "2i", 0.3253, 0.797, 0.963], ["F", "2i", 0.392, 0.0253, 0.3936]], "relaxed_in": "r²SCAN+rVV10", "starting_structure": "a calculated one from the Materials Project"}, "values": {"static_permittivity": 12.9, "electronic_permittivity": 2.57, "ionic_permittivity": 10.4, "refractive_index": 1.6, "principal_refractive_indices": [1.576, 1.604, 1.628], "birefringence": 0.052, "reflectance_below_the_gap": 0.054, "electronic_polarisability_Å3_per_formula_unit": 14.6, "static_permittivity_tensor": [[17.2, 1.5, 1.3], [1.5, 11.2, -0.5], [1.3, -0.5, 10.4]], "electronic_permittivity_tensor": [[2.63, 0.02, 0.04], [0.02, 2.51, -0.04], [0.04, -0.04, 2.56]], "born_charges_e": [{"site": "Pb", "mean": 3.1, "tensor": [[3.3, 0.18, -0.01], [0.21, 3.0, -0.1], [0.03, -0.09, 3.0]]}, {"site": "P", "mean": 4.37, "tensor": [[4.22, 0.06, 0.28], [-0.19, 4.22, -0.13], [-0.11, -0.26, 4.65]]}, {"site": "H", "mean": 0.93, "tensor": [[1.02, -0.1, 0.84], [-0.16, 0.35, -0.18], [0.84, -0.11, 1.43]]}, {"site": "F1", "mean": -1.02, "tensor": [[-0.87, -0.13, -0.39], [-0.09, -0.9, -0.17], [-0.35, -0.2, -1.28]]}, {"site": "F2", "mean": -1.02, "tensor": [[-0.96, -0.27, 0.18], [-0.25, -1.05, 0.37], [0.26, 0.45, -1.06]]}, {"site": "F3", "mean": -1.45, "tensor": [[-2.18, -0.04, 0.03], [0, -0.57, 0.04], [0, 0.05, -1.6]]}, {"site": "F4", "mean": -1.01, "tensor": [[-1.07, 0.37, 0.12], [0.39, -0.96, -0.14], [0.19, -0.14, -0.99]]}, {"site": "F5", "mean": -1.25, "tensor": [[-0.85, -0.08, -0.49], [-0.09, -1.81, 0.15], [-0.49, 0.11, -1.11]]}], "infrared_active_frequencies_cm-1": [56, 62, 77, 84, 142, 165, 185, 223, 310, 310, 316, 319, 534, 546, 558, 788, 805, 828, 1104, 1285, 1472], "permittivity_that_each_adds": [2.14, 1.61, 1.65, 0.38, 1.75, 1.53, 0.05, 0.25, 0.07, 0.07, 0.11, 0.07, 0.03, 0.03, 0.04, 0.12, 0.11, 0.19, 0.01, 0.01, 0.17], "other_optical_frequencies_cm-1": [49, 56, 78, 94, 100, 105, 134, 151, 223, 291, 310, 464, 466, 472, 554, 558, 652, 735], "highest_polar_longitudinal_frequency_cm-1": 1625}, "ground_state": {"method": "r²SCAN+rVV10", "program": "dft", "energy_above_hull_meV_per_atom": 0, "magnetic_order": "none"}, "notes_on_the_results": {"notes": ["Light that passes straight through the layers has indices of 1.584 and 1.623, which differ by 0.039.", "For a field straight across the layers the static permittivity is 10.4. Of the 10.4 that the ions add to the mean permittivity, 2.14 comes from the vibration at 56 cm⁻¹ (kinetic energy 61% F, 24% Pb and 15% P), 1.75 from that at 142 cm⁻¹ (88% F and 11% Pb) and 1.65 from that at 77 cm⁻¹ (63% F, 23% Pb and 14% P). The polar vibrations' mean frequency, weighted by what each adds and taken over inverse squares, is 81 cm⁻¹.", "The lowest optical vibration's kinetic energy is 97% Pb, and the highest one's 96% H.", "A proton lies in a short hydrogen bond, which harmonic vibrations describe poorly.", "The structure's symmetry forbids piezoelectricity."]}, "run_times": {"this_property": ["r²SCAN+rVV10 finite-difference Γ-point phonons with their ground state (14 atoms, 60 k-points): 1.8 min on 16 vCPUs (AMD EPYC).", "r²SCAN DFPT permittivity and Born charges with their ground state (14 atoms, 60 k-points, further k-points of its own for the field's response): 15 s on 16 vCPUs (AMD EPYC).", "Together these used 33 vCPU-minutes."]}}